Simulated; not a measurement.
{"formula": "AuInTe", "space_group": "P3m1", "property": "electric field gradients and quadrupole couplings", "method": {"name": "r²SCAN+rVV10", "program": "dft", "known_error": "In our tests on 74 crystals, 83 quadrupole couplings of various elements lay typically 10% from the measured ones, and within 25% four times in five, though small ones can be far off."}, "notes": ["Spin–orbit coupling is left out, which can move the gradients at and beside Au, In and Te. In our tests it moved some heavy elements' by next to nothing, and Bi's in Bi₂Se₃ by over half."], "caution": "Some of these results are doubtful; see the notes after them.", "values": {"sites": null}, "structure": {"cell": {"a": 4.138, "c": 5.005}, "sites": [["Au", "1a", 0, 0, 0], ["In", "1b", "1/3", "2/3", 0.29], ["Te", "1c", "2/3", "1/3", 0.6826]], "relaxed_in": "r²SCAN+rVV10", "starting_structure": "a calculated one from the Alexandria database"}, "ground_state": {"method": "r²SCAN+rVV10", "program": "dft", "energy_above_hull_meV_per_atom": 93, "magnetic_order": "none"}, "notes_on_the_results": {"notes": ["The gradients are for atoms at rest. Vzz is the tensor's principal value of largest size, in 10²¹ V/m², and η its asymmetry. C_Q is the size of eQVzz/h, for ¹⁹⁷Au, which has spin 3/2 and Q = +547 mb (Stone, IAEA, INDC(NDS)-0833, 2021). None is given as a value, since a gradient at Au didn't settle.", "The gradient at Au didn't settle, since its Vzz of about −0.38 changes by 0.27 on a coarser mesh of k-points.", "Vzz at other sites: In +3.97, Te +18.2.", "At another element's site that isn't called unsure, a coarser mesh of k-points may change the gradient by up to a quarter, or by 0.04 × 10²¹ V/m² where it is small."]}, "run_times": {"this_property": ["r²SCAN+rVV10 single point with electric field gradients, 2 runs (3 atoms, 800 eV cutoff): 26 s (6,174 k-points) and 38 s (13,122 k-points) on 16 vCPUs (AMD EPYC)."]}}